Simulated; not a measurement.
{"formula": "LaCu5Si3", "space_group": "Cmcm", "property": "electric field gradients and quadrupole couplings", "method": {"name": "r²SCAN", "program": "dft", "known_error": "In our tests on 74 crystals, 83 quadrupole couplings of various elements lay typically 10% from the measured ones, and within 25% four times in five, though small ones can be far off."}, "notes": ["The gradients are for atoms at rest. Vzz is the tensor's principal value of largest size. A coupling is the size of eQVzz/h, for the isotope's tabulated quadrupole moment Q (Stone, IAEA, INDC(NDS)-0833, 2021). A site's number counts its element's sites in the structure's order."], "caution": "Some of these results are doubtful; see the notes after them.", "structure": {"cell": {"a": 3.847, "b": 11.991, "c": 11.832}, "sites": [["La", "4c", 0, 0.1672, 0.25], ["Cu", "4a", 0, 0, 0], ["Cu", "8f", 0, 0.1936, 0.5619], ["Cu", "8f", 0, 0.4462, 0.1487], ["Si", "4c", 0, 0.8826, 0.25], ["Si", "8f", 0, 0.3856, 0.5424]], "relaxed_in": "r²SCAN", "starting_structure": "a calculated one from the Alexandria database"}, "values": {"sites": {"La": {"Vzz_1e21_V_per_m2": 1.92, "asymmetry": 0.16, "isotope": "139La", "quadrupole_coupling_size_MHz": 9.56, "highest_NQR_line_MHz": 2.04}, "Cu1": {"Vzz_1e21_V_per_m2": -2.43, "asymmetry": 0.33, "Vzz_axis": "towards a neighbouring Cu", "isotope": "63Cu", "quadrupole_coupling_size_MHz": 12.9, "highest_NQR_line_MHz": 6.57}, "Cu2": {"Vzz_1e21_V_per_m2": -1.68, "asymmetry": 0.14, "Vzz_axis": "towards a neighbouring Cu", "isotope": "63Cu", "quadrupole_coupling_size_MHz": 8.96, "highest_NQR_line_MHz": 4.49}, "Cu3": {"Vzz_1e21_V_per_m2": -1.4, "asymmetry": 0.78, "Vzz_axis": "towards a neighbouring Cu", "isotope": "63Cu", "quadrupole_coupling_size_MHz": 7.44, "highest_NQR_line_MHz": 4.08}, "Si1": {"Vzz_1e21_V_per_m2": 0.75, "asymmetry": 0.93}, "Si2": {"Vzz_1e21_V_per_m2": -1.19, "asymmetry": 0.43}}}, "ground_state": {"method": "r²SCAN", "program": "dft", "energy_above_hull_meV_per_atom": 50, "magnetic_order": "none"}, "notes_on_the_results": {"notes": ["At Cu2, a coarser mesh of k-points changes the gradient by 6%.", "By Löwdin's projections, Cu1's d orbitals hold 9.70 electrons, and dxy + dx²−y² − (dxz + dyz)/2 − dz² is 0.00, with z along the axis of Vzz; Cu2's d orbitals hold 9.70 electrons, and dxy + dx²−y² − (dxz + dyz)/2 − dz² is +0.02, with z along the axis of Vzz; Cu3's d orbitals hold 9.69 electrons, and dxy + dx²−y² − (dxz + dyz)/2 − dz² is +0.05, with z along the axis of Vzz. These counts move charge from anions to cations, so they compare only between sites with like neighbours, and to about 0.03 electron. A positive imbalance makes Vzz more positive, but uneven p orbitals, which aren't counted, often outweigh it.", "At La, Si1 and Si2, a coarser mesh of k-points may change the gradient by up to a quarter, or by 0.04 × 10²¹ V/m² where it is small.", "Where the asymmetry is near 1, Vzz's sign and axis say little."]}, "run_times": {"this_property": ["r²SCAN single point with electric field gradients, 2 runs (18 atoms): 11 s (324 k-points) and 21 s (768 k-points) on 16 vCPUs (AMD EPYC).", "r²SCAN single point (18 atoms, 324 k-points): 19 s on 16 vCPUs (AMD EPYC).", "Together these used 14 vCPU-minutes."]}}